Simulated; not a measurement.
{"formula": "LaNb2Os2", "space_group": "I4/mmm", "property": "plasma frequency and Fermi velocity", "method": {"name": "r²SCAN", "program": "The DFT code and BoltzTraP2 26.3.1", "known_error": "In our tests on 28 metals, its plasma frequencies missed the measured ones by 13% in the median and were mostly too high, most of all in the magnets Fe and FeSn, at 1.7 and 2.6 times the measured."}, "notes": ["BoltzTraP2 interpolated the bands from 3053 irreducible k-points. The sums over the Fermi surface are at 300 K, without spin–orbit coupling. The plasma frequency is Drude's, unscreened. All electrons are taken to have one mean free path λ, which isn't calculated. Correlations that make electrons heavier are left out."], "structure": {"cell": {"a": 4.445, "c": 10.685}, "sites": [["La", "2a", 0, 0, 0], ["Nb", "4d", 0, 0.5, 0.25], ["Os", "4e", 0, 0, 0.3786]], "relaxed_in": "r²SCAN", "starting_structure": "a calculated one from the Open Quantum Materials Database"}, "values": {"plasma_frequency_eV": 3.76, "rms_fermi_velocity_1e5_m_per_s": 4.23, "resistivity_times_mean_free_path_1e-16_ohm_m2": 15.4, "lowest_plasma_frequency_eV": 3.5, "highest_plasma_frequency_eV": 3.89, "resistivity_times_mean_free_path_along_best_axis_1e-16_ohm_m2": 14.7, "resistivity_times_mean_free_path_along_worst_axis_1e-16_ohm_m2": 17.1}, "ground_state": {"method": "r²SCAN", "program": "dft", "energy_above_hull_meV_per_atom": 0, "magnetic_order": "none"}, "notes_on_the_results": {"notes": ["The plasma frequency is 3.89 eV in the ab plane and 3.50 along c, with a root mean square of 3.76. On their own k-mesh, these sums have 0.64 states per eV and atom at the Fermi level.", "The resistivity times λ is 14.7 × 10⁻¹⁶ Ω m² in the ab plane and 17.1 along c, with a harmonic mean of 15.4."]}, "run_times": {"this_property": ["r²SCAN single point with band energies, 6 runs (5 atoms, 400 k-points): from 12 s (bands at 89 k-points) to 30 s (bands at 320 k-points) on 4 vCPUs (Intel Xeon), summing to 2.1 min.", "r²SCAN single point with band energies, 4 runs (5 atoms, 400 k-points): from 7 s (bands at 444 k-points) to 22 s (bands at 1,526 k-points) on 16 vCPUs, summing to 46 s.", "BoltzTraP2, band interpolation and Boltzmann transport, 5 runs (5 atoms, 4 bands): from 4 s (89 irreducible k-points) to 77 s (3,053 irreducible k-points) on 4 vCPUs (AMD EPYC), summing to 1.8 min.", "Together these used 28 vCPU-minutes."]}}